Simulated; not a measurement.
{"formula": "CdP2", "space_group": "I4_122", "property": "doping limits", "method": {"name": "r²SCAN supercells of the charged native defects, at one k-point, corrected for their size, and set against HSE06's band edges", "program": "VASP 6.6.1, with our DFT code for the band edges and the permittivity, and pydefect 0.10.1 for the correction", "known_error": "Where two crystals' limits differed by 0.75 eV or more, the one with the lower value had reached the higher measured carrier density in 26 of 26 p-type pairs, mostly against three oxides, and 36 of 47 n-type ones, and in wide gaps the limits can be too hopeful by 0.7 eV or more."}, "notes": ["The limits are from vacancies of Cd and P; interstitial Cd and P; the antisites Cd on P and P on Cd. Net charges are in brackets, with any spin. The elements' usual charges are no guide here, so each is taken with its electrons paired at growing charges of both signs, up to one that is too great for it, and beyond 4 only as far as its ions' full charges lead. Unpaired electrons are tried where one of those states has a level for them. A listed state needn't be the defect's stable one anywhere in the gap, and at a high charge may include carriers that the host traps beside it. A defect that rebuilds its bonds in a way that wasn't calculated may cost less, which would make a limit too hopeful. The supercell has 48 atoms, and its images lie 11.0 Å apart. There, at one mean-value k-point, away from Γ, VASP relaxed 71 defect structures with PBEsol, and then, with r²SCAN, each defect's best at each charge that it held. A relaxation stops, often at its first step in the second functional, once it is predicted to gain under 4 meV more in the first or 8 meV in the second, and that gain is counted. One that runs out of steps may have up to 50 meV left. The size correction (after Kumagai and Oba) uses a static permittivity of 12.7 to 14.9 by axis.", "A limit is the Fermi level at which the first of these native defects costs nothing, and says nothing of whether a dopant dissolves or is shallow."], "structure": {"cell": {"a": 7.75, "c": 4.481}, "sites": [["Cd", "4a", 0, 0, 0], ["P", "8f", 0.4234, 0.25, 0.125]], "relaxed_in": "r²SCAN", "starting_structure": "a calculated one from the Alexandria database"}, "values": {"host_band_gap_eV": 1.37, "p_type_limit_above_valence_band_eV": 0.04, "n_type_limit_below_conduction_band_eV": -0.38, "growth_for_these_limits": "the best for each doping"}, "ground_state": {"method": "r²SCAN", "program": "our DFT code", "energy_above_hull_meV_per_atom": 20, "magnetic_order": "none"}, "notes_on_the_results": {"notes": ["Aligned by the mean electrostatic potential, HSE06's valence-band top lies 0.26 eV below r²SCAN's, and its conduction-band bottom 0.12 eV above r²SCAN's, whose gap is 0.99 eV with the supercell's settings. The chemical potentials are bounded by the crystal's competing phases, calculated in our DFT code with r²SCAN at 0 K. Any lower form of its own formula is ignored.", "p-type limit: 0.04 eV, counted from the valence-band top into the gap. With the Fermi level there, interstitial Cd (2+) costs nothing. By HSE06's edges that is too near the edge to tell whether p-type doping is hindered. This is in the growth that favours p-type doping most, with chemical potentials, counted from the elements at 0 K, of −0.39 eV for Cd and −0.08 eV for P, in equilibrium with solid CdP₄ from the Materials Project.", "In that growth, with the Fermi level at the valence-band top, the formation energies, in the order in which the donors would pin it, are −0.08 eV for interstitial Cd (2+), 1.35 eV for P on Cd (3+), 1.25 eV for P on Cd (2+, spin 1/2), 2.02 eV for interstitial P (3+), 1.45 eV for interstitial P (2+, spin 1/2), 2.42 eV for Cd on P (3+), 0.88 eV for the P vacancy (+), 0.90 eV for interstitial Cd (+, spin 1/2), 2.10 eV for Cd on P (2+, spin 1/2), 1.23 eV for interstitial P (+), 1.36 eV for P on Cd (+), 1.68 eV for Cd on P (+), 3.77 eV for the Cd vacancy (2+) and 3.19 eV for the Cd vacancy (+, spin 1/2). Where a defect costs more at a greater charge, by these energies it never takes that charge with the Fermi level in the gap. Interstitial Cd (2+) has 4 P at 2.80 to 2.86 Å and 3 Cd at 3.08 to 3.21 Å, and one Cd atom has moved 0.7 Å away from it.", "n-type limit: −0.38 eV, counted from the conduction-band bottom into the gap, and so inside the band. Only with the Fermi level there would the Cd vacancy (2−) cost nothing. This is in the growth that favours n-type doping most, with chemical potentials, counted from the elements at 0 K, of −0.10 eV for Cd and −0.23 eV for P, in equilibrium with solid Cd₃P₂ from the Materials Project.", "In that growth, with the Fermi level at the conduction-band bottom, the formation energies, in the order in which the acceptors would pin it, are 0.76 eV for the Cd vacancy (2−), 2.77 eV for the P vacancy (3−), 2.95 eV for Cd on P (3−), 2.97 eV for P on Cd (3−), 2.39 eV for Cd on P (2−, spin 1/2), 2.49 eV for P on Cd (2−, spin 1/2), 2.69 eV for the P vacancy (2−, spin 1/2), 4.28 eV for interstitial P (3−), 3.59 eV for interstitial Cd (2−), 1.82 eV for interstitial P (−), 1.84 eV for the Cd vacancy (−, spin 1/2), 1.93 eV for the P vacancy (−), 2.12 eV for Cd on P (−) and 2.20 eV for P on Cd (−). Where a defect costs more at a greater charge, by these energies it never takes that charge with the Fermi level in the gap. Around the Cd vacancy (2−), its 4 nearest P (at first 2.63 Å away) move about 0.05 Å inwards.", "The Cd vacancy (4+), the Cd vacancy (3+), the P vacancy (3+), the P vacancy (2+), interstitial Cd (4+), interstitial Cd (3+), Cd on P (5+) and Cd on P (4+) are left out, since each doesn't hold that charge here, and takes electrons from the valence band or from distant atoms. The Cd vacancy (4−), the Cd vacancy (3−), the P vacancy (4−), interstitial Cd (4−), interstitial Cd (−), interstitial Cd (3−), interstitial P (2−), P on Cd (5−) and P on Cd (4−) are left out, since each doesn't hold that charge here, and gives electrons to the conduction band or to distant atoms. Whether a defect holds a charge was tested only in PBEsol or r²SCAN, so a state that is left out might be held with the Fermi level between r²SCAN's band edge and HSE06's. Both limits lie beyond r²SCAN's own band edges, so such a state could pin the Fermi level sooner. A hole or an electron in a wide orbital that is made of a band's own states is taken to move with that band's edge from r²SCAN to HSE06. The formation energies above include that change, which is 1.03 eV for the Cd vacancy (2+), 0.77 eV for the Cd vacancy (+, spin 1/2), 0.51 eV for interstitial P (3+), 0.26 eV for interstitial P (2+, spin 1/2), 0.51 eV for Cd on P (3+), 0.26 eV for Cd on P (2+, spin 1/2), 0.26 eV for the Cd vacancy (−, spin 1/2), 0.12 eV for the P vacancy (2−, spin 1/2) and 0.25 eV for interstitial Cd (2−).", "The remaining notes are on the crystal's structure and ground state.", "The crystal lies 20 meV per atom above another structure of this formula, one from the Materials Project in space group P4_12_12.", "At its size, the gap in r²SCAN is typically 20 to 40% too narrow, by our tests, and can be under half the real one."]}, "run_times": {"this_property": ["Our DFT code, r²SCAN single point (6 atoms, 81 k-points): 5 s on 4 vCPUs (AMD EPYC).", "Our DFT code, HSE06 single point with band energies (6 atoms, 6×6×6 k-mesh, bands at 1 k-point): 45 s on 16 vCPUs (AMD EPYC).", "Our DFT code, r²SCAN single point with band energies (6 atoms, 192 k-points, bands at 4 k-points): 8 s on 4 vCPUs (AMD EPYC).", "Our DFT code, r²SCAN DFPT Γ-point phonons, permittivity and Born charges with their ground state (6 atoms, 108 k-points, 9×9×9 k-mesh for the density and further k-points of its own for the field's response): 92 s on 4 vCPUs (AMD EPYC).", "pydefect, finite-size charge corrections, 101 runs: 2 to 3 s each on 4 vCPUs, summing to 4.0 min.", "Its runs, timed or not, include those on the perfect crystal, and any on an element, but not those behind its hull of competing phases."]}}